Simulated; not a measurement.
{"formula": "Li4P2S6", "space_group": "P-3m1", "property": "point defect", "of": {"defect": "S vacancy", "site": ["S", "6i", 0.4416, 0.5584, 0.7534]}, "method": {"name": "HSE06 supercell at one k-point, with the atoms held where r²SCAN left them after a search in PBEsol, and corrected for its size", "program": "VASP 6.6.1, with our DFT code for the band gap and the permittivities, and pydefect 0.10.1 for the correction", "known_error": "Seven anion vacancies' levels were 0.5 eV from measured ones on average."}, "notes": ["The remaining notes are on the crystal's structure and ground state.", "The gap in r²SCAN is typically 20 to 30% too narrow, by our tests."], "caution": "Some of these results are doubtful; see the notes after them.", "values": {"host_band_gap_eV": 3.72, "stable_charges": null, "transition_levels": [{"charges": "+2/+1", "above_valence_band_eV": 0.24, "below_conduction_band_eV": 3.48}, {"charges": "+1/0", "above_valence_band_eV": 0.53, "below_conduction_band_eV": 3.19}, {"charges": "0/-2", "above_valence_band_eV": null, "below_conduction_band_eV": null}]}, "structure": {"cell": {"a": 10.541, "c": 6.608}, "sites": [["Li", "6g", 0.3331, 0, 0], ["Li", "6h", 0.3335, 0, 0.5], ["P", "2c", 0, 0, 0.3302], ["P", "2d", "1/3", "2/3", 0.1654], ["P", "2d", "1/3", "2/3", 0.8239], ["S", "6i", 0.1082, 0.8918, 0.7412], ["S", "6i", 0.2253, 0.7747, 0.2392], ["S", "6i", 0.4416, 0.5584, 0.7534]], "relaxed_in": "r²SCAN", "starting_structure": "a calculated one from the Materials Cloud three-dimensional crystals database, as copied in the data set Massive Atomic Diversity"}, "ground_state": {"method": "r²SCAN", "program": "our DFT code", "energy_above_hull_meV_per_atom": 0, "magnetic_order": "none"}, "notes_on_the_results": {"notes": ["Charges from +2 to −2 were calculated, in a supercell of 72 atoms whose images lie 10.5 Å apart. There, at one mean-value k-point, away from Γ, VASP relaxed eleven defect structures with PBEsol, and then, with r²SCAN, the best at each charge that the defect held. A relaxation stops, often at its first step in the second functional, once it is predicted to gain under 4 meV more in the first or 8 meV in the second, and that gain is counted. One that runs out of steps may have up to 50 meV left. The size correction (after Kumagai and Oba) uses a static permittivity of 9.2 to 11.3 by axis. Of three sites it is on the one that is lowest at a charge of 0, by 0.00 and 0.02 eV in PBEsol. Its other charges were started only there, and on another site its levels may differ.", "VASP then ran HSE06 on five of the defect's structures and on the perfect cell, with the atoms held. Those are the states that were stable in r²SCAN or might become so, and the hybrid hasn't tested any other charge. The valence-band top is the perfect cell's highest level, moved by r²SCAN's step from its k-point to the true top, and the gap of 3.7 eV is HSE06's by our DFT code.", "The study in r²SCAN has these doubts. At a charge of −2, but for the move of the conduction-band bottom to HSE06's, electrons are bound hardly more deeply than in the perfect crystal, if at all, and may lie on the host. So that charge isn't counted. A separate search, for the crystal's doping limits, found this defect lower, with a formation energy at the valence-band top of 13.30 eV at a charge of −4, though perhaps on another site. So a stable charge or a level may be missing or wrong here. Whether a charge more negative than 0 is stable isn't known, since that turns on an energy that this method can't give. The hybrid ran only on its structures, so a level beside a charge of −2 isn't settled here either.", "As the Fermi level rises through the gap, the defect's charge seems to go from +2 to +1, then 0, then −2. (+2/+1) lies 0.24 eV above the valence-band top and 3.48 eV below the conduction-band bottom. (+1/0) lies 0.53 eV above the valence-band top and 3.19 eV below the conduction-band bottom. (0/−2) isn't settled, and came out 3.24 eV above the valence-band top and 0.49 eV below the conduction-band bottom. It takes more than one electron at once (negative U), and there the charge −1 lies 0.14 eV higher.", "Counting from the valence-band top, the study from r²SCAN's energies, in the same gap, has (+2/+1) at 0.21 eV; (+1/0) at 0.62 eV; (0/−2) at 3.22 eV. Not all of that study's levels are settled.", "At a charge of 0, its nearest P (at first 2.03 Å away) moves about 0.15 Å inwards. At a charge of +1, with one unpaired electron and 79% of the atoms' spin on one P and two S, its nearest P (at first 2.03 Å away) moves about 0.15 Å outwards. At a charge of −2, its nearest P (at first 2.03 Å away) moves about 0.1 Å inwards. At a charge of +2, its nearest P (at first 2.03 Å away) moves about 0.65 Å outwards.", "That near the valence-band top, and at so high a charge, (+2/+1) may not lie in the gap at all, given the error of the correction for the cell's size.", "HSE06 often makes so wide a gap too narrow, by a few tenths of an eV or, in the widest, by over 2 eV, so levels may lie further from one edge or both than is given, and one just inside the true gap may be missed.", "The remaining notes are on the crystal's structure and ground state.", "Learned potentials relaxed some other structures of this formula and put them higher, and DFT didn't calculate them, so one may still be lower."]}, "run_times": {"this_property": ["Our DFT code, r²SCAN single point (36 atoms, 18 k-points): 13 s on 4 vCPUs (Intel Xeon).", "Our DFT code, HSE06 single point with band energies (36 atoms, 9 k-points, bands at 2 k-points): 2.0 min on 16 vCPUs (Intel Xeon).", "Our DFT code, r²SCAN single point with band energies (36 atoms, 36 k-points, bands at 4 k-points): 13 s on 16 vCPUs (AMD EPYC).", "Our DFT code, r²SCAN DFPT Γ-point phonons, permittivity and Born charges with their ground state (36 atoms, 18 k-points, further k-points of its own for the field's response): 63 s on 16 vCPUs (Intel Xeon).", "pydefect, finite-size charge corrections, 16 runs: 2 to 4 s each on 4 vCPUs, summing to 39 s.", "Its runs, timed or not, include those on the perfect crystal, and the semilocal search for the defect's structures."]}}